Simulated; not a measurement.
{"formula": "YNiRuGa2", "space_group": "I-4m2", "property": "electric field gradients and quadrupole couplings", "method": {"name": "r²SCAN", "program": "our DFT code", "known_error": "In our tests on 74 crystals, 83 quadrupole couplings of various elements lay typically 10% from the measured ones, and within 25% four times in five, though small ones can be far off."}, "notes": ["The gradients are for atoms at rest. Vzz is the tensor's principal value of largest size. A coupling is the size of eQVzz/h, for the isotope's tabulated quadrupole moment Q (Stone, IAEA, INDC(NDS)-0833, 2021).", "The gradient at Ni is less sure than the known error says. In our repeats of gradients over 0.3 × 10²¹ V/m² that passed our other checks, our DFT code's and VASP's sizes differed by over a quarter at 17 of 48 sites of Ni and 12 of 44 of Ir, against 4% of all others."], "caution": "Some of these results are doubtful; see the notes after them.", "values": {"sites": {"Y": {"Vzz_1e21_V_per_m2": -6.78, "asymmetry": 0.0}, "Ni": {"Vzz_1e21_V_per_m2": 0.5, "asymmetry": 0.0, "isotope": "61Ni", "quadrupole_coupling_size_MHz": 1.95, "highest_NQR_line_MHz": 0.976}, "Ru": {"Vzz_1e21_V_per_m2": 1.29, "asymmetry": 0.0, "isotope": "101Ru", "quadrupole_coupling_size_MHz": 14.3, "highest_NQR_line_MHz": 4.29}, "Ga": {"Vzz_1e21_V_per_m2": -5.0, "asymmetry": 0.45, "Vzz_axis": "at right angles to c", "isotope": "69Ga", "quadrupole_coupling_size_MHz": 20.7, "highest_NQR_line_MHz": 10.7}}}, "structure": {"cell": {"a": 4.128, "c": 9.959}, "sites": [["Y", "2a", 0, 0, 0], ["Ni", "2c", 0, 0.5, 0.25], ["Ru", "2d", 0, 0.5, 0.75], ["Ga", "4e", 0, 0, 0.3726]], "relaxed_in": "r²SCAN", "starting_structure": "a calculated one from the Alexandria database"}, "ground_state": {"method": "r²SCAN", "program": "our DFT code", "energy_above_hull_meV_per_atom": 23, "magnetic_order": "none"}, "notes_on_the_results": {"notes": ["By Löwdin's projections, Ga's p orbital along the axis of Vzz holds 0.85 electrons, and the two across it 0.84 each on average. These counts move charge from anions to cations, so they compare only between sites with like neighbours, and to about 0.03 electron. In our tests an imbalance of under 0.2 electron followed the gradient poorly.", "At Y, Ni and Ru, a coarser mesh of k-points may change the gradient by up to a quarter, or by 0.04 × 10²¹ V/m² where it is small."]}, "run_times": {"this_property": ["Our DFT code, r²SCAN single point with electric field gradients, 2 runs (5 atoms): 32 s (2,304 k-points) and 58 s (4,800 k-points) on 4 vCPUs (AMD EPYC).", "Our DFT code, r²SCAN single point (5 atoms, 1,125 k-points): 20 s on 4 vCPUs (AMD EPYC).", "Together these used 7.3 vCPU-minutes."]}}